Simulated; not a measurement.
{"series": "Core levels after adsorption of PCl3 on the close-packed faces of bare metals", "what_changes": "the metal", "about": "These values are gathered from the members' own records, and the series may have further members that aren't given here. A pair of members is compared in the methods that have both. The methods disagree on it if two put it in opposite orders, each by more than any stated margin, and it's otherwise too close to tell if one is within that margin. Signs are counted likewise. A percentage is null where the mean size is within the margin. Agreement between methods doesn't show that they're right.", "quantities": [{"quantity": "P 2p3/2 binding energy from the Fermi level, in eV", "methods_and_checks": ["Plane-wave PAW DFT in VASP 6.6.1, as the difference of total energies with and without a core hole, corrected on a surface for the hole's periodic images. Each functional takes the same structure, which r²SCAN+rVV10 in our DFT code relaxed, mostly from a learned potential's proposal. Each element's binding energies are tied to one measured line, so the functionals' agreement on their size shows little, and it's their changes between members that test them. The runs have a frozen core, and on our test molecules r²SCAN's 2p shifts of Al, Si, P and S were on average 6 to 7% larger than all-electron PySCF's, by up to 0.6 eV, and some metals' were off by as large a share or more. A small shift whose initial- and final-state parts nearly cancel can be off by a larger one. A member with unlike atoms of an element gives the sort that its note names. Unless the quantity names an element, that atom can be of another element from one member to the next, as the one that binds comes first. Outside metals each face has its own zero, its vacuum level, so a change of binding energy between faces includes that of their potentials, and spectra wouldn't show it as it stands. Members can differ in their site and coverage, and their own records have the known errors."], "members": [{"member": "bare Cu(111)", "note": "2p3/2 of P in PCl3, bonded to 3 Cl, and to Cu of the surface; its sort is unchecked against measurements", "r²SCAN": 132.39, "RPBE": 132.22, "PBEsol": 132.24}, {"member": "bare Ru(0001)", "note": "2p3/2 of P in PCl3, bonded to 3 Cl, and to Ru of the surface; its sort is unchecked against measurements", "r²SCAN": 131.34, "RPBE": 131.24, "PBEsol": 131.31}, {"member": "bare Rh(111)", "note": "2p3/2 of P in PCl3, bonded to 3 Cl, and to Rh of the surface; its sort is unchecked against measurements", "r²SCAN": 131.99, "RPBE": 131.84, "PBEsol": 131.87}, {"member": "bare Ir(111)", "note": "2p3/2 of P in PCl3, bonded to 3 Cl, and to Ir of the surface; its sort is unchecked against measurements", "r²SCAN": 132.41, "RPBE": 132.24, "PBEsol": 132.24}], "agreement": {"margin": 0.1, "all methods": {"on_each_member's_sign": {"agree": 4, "disagree": 0}, "on_each_pair's_order": {"agree": 5, "disagree": 0, "too_close_to_tell": 1}}, "RPBE against r²SCAN": {"on_each_member's_sign": {"agree": 4, "disagree": 0}, "on_each_pair's_order": {"agree": 5, "disagree": 0, "too_close_to_tell": 1}, "mean_difference": -0.147, "mean_absolute_difference_as_percent_of_the_mean_size": 0.1, "mean_absolute_difference_in_changes_between_members_as_percent_of_their_mean_size": 6.4}, "PBEsol against r²SCAN": {"on_each_member's_sign": {"agree": 4, "disagree": 0}, "on_each_pair's_order": {"agree": 5, "disagree": 0, "too_close_to_tell": 1}, "mean_difference": -0.117, "mean_absolute_difference_as_percent_of_the_mean_size": 0.1, "mean_absolute_difference_in_changes_between_members_as_percent_of_their_mean_size": 12.5}}}, {"quantity": "shift from free PCl3's P bonded to 3 Cl, in eV", "methods_and_checks": ["Plane-wave PAW DFT in VASP 6.6.1, as the difference of total energies with and without a core hole, corrected on a surface for the hole's periodic images. Each functional takes the same structure, which r²SCAN+rVV10 in our DFT code relaxed, mostly from a learned potential's proposal. Each element's binding energies are tied to one measured line, so the functionals' agreement on their size shows little, and it's their changes between members that test them. The runs have a frozen core, and on our test molecules r²SCAN's 2p shifts of Al, Si, P and S were on average 6 to 7% larger than all-electron PySCF's, by up to 0.6 eV, and some metals' were off by as large a share or more. A small shift whose initial- and final-state parts nearly cancel can be off by a larger one. A member with unlike atoms of an element gives the sort that its note names. Unless the quantity names an element, that atom can be of another element from one member to the next, as the one that binds comes first. Outside metals each face has its own zero, its vacuum level, so a change of binding energy between faces includes that of their potentials, and spectra wouldn't show it as it stands. Members can differ in their site and coverage, and their own records have the known errors."], "members": [{"member": "bare Cu(111)", "note": "2p3/2 of P in PCl3, bonded to 3 Cl, and to Cu of the surface; counted from free PCl3's P bonded to 3 Cl; its sort is unchecked against measurements", "r²SCAN": -2.62, "RPBE": -2.8, "PBEsol": -2.57}, {"member": "bare Ru(0001)", "note": "2p3/2 of P in PCl3, bonded to 3 Cl, and to Ru of the surface; counted from free PCl3's P bonded to 3 Cl; its sort is unchecked against measurements", "r²SCAN": -3.47, "RPBE": -3.52, "PBEsol": -3.25}, {"member": "bare Rh(111)", "note": "2p3/2 of P in PCl3, bonded to 3 Cl, and to Rh of the surface; counted from free PCl3's P bonded to 3 Cl; its sort is unchecked against measurements", "r²SCAN": -2.74, "RPBE": -2.82, "PBEsol": -2.57}, {"member": "bare Ir(111)", "note": "2p3/2 of P in PCl3, bonded to 3 Cl, and to Ir of the surface; counted from free PCl3's P bonded to 3 Cl; its sort is unchecked against measurements", "r²SCAN": -1.89, "RPBE": -2.05, "PBEsol": -1.85}], "agreement": {"margin": 0.1, "all methods": {"on_each_member's_sign": {"agree": 4, "disagree": 0}, "on_each_pair's_order": {"agree": 5, "disagree": 0, "too_close_to_tell": 1}}, "RPBE against r²SCAN": {"on_each_member's_sign": {"agree": 4, "disagree": 0}, "on_each_pair's_order": {"agree": 5, "disagree": 0, "too_close_to_tell": 1}, "mean_difference": -0.117, "mean_absolute_difference_as_percent_of_the_mean_size": 4.4, "mean_absolute_difference_in_changes_between_members_as_percent_of_their_mean_size": 9.7}, "PBEsol against r²SCAN": {"on_each_member's_sign": {"agree": 4, "disagree": 0}, "on_each_pair's_order": {"agree": 5, "disagree": 0, "too_close_to_tell": 1}, "mean_difference": 0.12, "mean_absolute_difference_as_percent_of_the_mean_size": 4.5, "mean_absolute_difference_in_changes_between_members_as_percent_of_their_mean_size": 13.6}}}, {"quantity": "Cl 2p3/2 binding energy from the Fermi level, in eV", "methods_and_checks": ["Plane-wave PAW DFT in VASP 6.6.1, as the difference of total energies with and without a core hole, corrected on a surface for the hole's periodic images. Each functional takes the same structure, which r²SCAN+rVV10 in our DFT code relaxed, mostly from a learned potential's proposal. Each element's binding energies are tied to one measured line, so the functionals' agreement on their size shows little, and it's their changes between members that test them. The runs have a frozen core, and on our test molecules r²SCAN's 2p shifts of Al, Si, P and S were on average 6 to 7% larger than all-electron PySCF's, by up to 0.6 eV, and some metals' were off by as large a share or more. A small shift whose initial- and final-state parts nearly cancel can be off by a larger one. A member with unlike atoms of an element gives the sort that its note names. Unless the quantity names an element, that atom can be of another element from one member to the next, as the one that binds comes first. Outside metals each face has its own zero, its vacuum level, so a change of binding energy between faces includes that of their potentials, and spectra wouldn't show it as it stands. Members can differ in their site and coverage, and their own records have the known errors."], "members": [{"member": "bare Cu(111)", "note": "2p3/2 of Cl in PCl3, bonded to P; its sort is unchecked against measurements", "r²SCAN": 199.31, "RPBE": 199.25, "PBEsol": 199.23}, {"member": "bare Ru(0001)", "note": "2p3/2 of Cl in PCl3, bonded to P, and to Ru of the surface; its sort is unchecked against measurements", "r²SCAN": 198.99, "RPBE": 198.97, "PBEsol": 199.0}, {"member": "bare Rh(111)", "note": "2p3/2 of Cl in PCl3, bonded to P, and to Rh of the surface; its sort is unchecked against measurements", "r²SCAN": 199.15, "RPBE": 199.11, "PBEsol": 199.11}, {"member": "bare Ir(111)", "note": "2p3/2 of Cl in PCl3, bonded to P; its sort is unchecked against measurements", "r²SCAN": 199.21, "RPBE": 199.16, "PBEsol": 199.14}], "agreement": {"margin": 0.1, "all methods": {"on_each_member's_sign": {"agree": 4, "disagree": 0}, "on_each_pair's_order": {"agree": 4, "disagree": 0, "too_close_to_tell": 2}}, "RPBE against r²SCAN": {"on_each_member's_sign": {"agree": 4, "disagree": 0}, "on_each_pair's_order": {"agree": 4, "disagree": 0, "too_close_to_tell": 2}, "mean_difference": -0.0425, "mean_absolute_difference_as_percent_of_the_mean_size": 0.0, "mean_absolute_difference_in_changes_between_members_as_percent_of_their_mean_size": 12.7}, "PBEsol against r²SCAN": {"on_each_member's_sign": {"agree": 4, "disagree": 0}, "on_each_pair's_order": {"agree": 4, "disagree": 0, "too_close_to_tell": 2}, "mean_difference": -0.045, "mean_absolute_difference_as_percent_of_the_mean_size": 0.0, "mean_absolute_difference_in_changes_between_members_as_percent_of_their_mean_size": 29.4}}}, {"quantity": "shift from free PCl3's Cl bonded to P, in eV", "methods_and_checks": ["Plane-wave PAW DFT in VASP 6.6.1, as the difference of total energies with and without a core hole, corrected on a surface for the hole's periodic images. Each functional takes the same structure, which r²SCAN+rVV10 in our DFT code relaxed, mostly from a learned potential's proposal. Each element's binding energies are tied to one measured line, so the functionals' agreement on their size shows little, and it's their changes between members that test them. The runs have a frozen core, and on our test molecules r²SCAN's 2p shifts of Al, Si, P and S were on average 6 to 7% larger than all-electron PySCF's, by up to 0.6 eV, and some metals' were off by as large a share or more. A small shift whose initial- and final-state parts nearly cancel can be off by a larger one. A member with unlike atoms of an element gives the sort that its note names. Unless the quantity names an element, that atom can be of another element from one member to the next, as the one that binds comes first. Outside metals each face has its own zero, its vacuum level, so a change of binding energy between faces includes that of their potentials, and spectra wouldn't show it as it stands. Members can differ in their site and coverage, and their own records have the known errors."], "members": [{"member": "bare Cu(111)", "note": "2p3/2 of Cl in PCl3, bonded to P; counted from free PCl3's Cl bonded to P; its sort is unchecked against measurements", "r²SCAN": -2.23, "RPBE": -2.44, "PBEsol": -2.23}, {"member": "bare Ru(0001)", "note": "2p3/2 of Cl in PCl3, bonded to P, and to Ru of the surface; counted from free PCl3's Cl bonded to P; its sort is unchecked against measurements", "r²SCAN": -2.36, "RPBE": -2.46, "PBEsol": -2.21}, {"member": "bare Rh(111)", "note": "2p3/2 of Cl in PCl3, bonded to P, and to Rh of the surface; counted from free PCl3's Cl bonded to P; its sort is unchecked against measurements", "r²SCAN": -2.11, "RPBE": -2.22, "PBEsol": -1.98}, {"member": "bare Ir(111)", "note": "2p3/2 of Cl in PCl3, bonded to P; counted from free PCl3's Cl bonded to P; its sort is unchecked against measurements", "r²SCAN": -1.62, "RPBE": -1.78, "PBEsol": -1.6}], "agreement": {"margin": 0.1, "all methods": {"on_each_member's_sign": {"agree": 4, "disagree": 0}, "on_each_pair's_order": {"agree": 5, "disagree": 0, "too_close_to_tell": 1}}, "RPBE against r²SCAN": {"on_each_member's_sign": {"agree": 4, "disagree": 0}, "on_each_pair's_order": {"agree": 5, "disagree": 0, "too_close_to_tell": 1}, "mean_difference": -0.145, "mean_absolute_difference_as_percent_of_the_mean_size": 7.0, "mean_absolute_difference_in_changes_between_members_as_percent_of_their_mean_size": 16.2}, "PBEsol against r²SCAN": {"on_each_member's_sign": {"agree": 4, "disagree": 0}, "on_each_pair's_order": {"agree": 5, "disagree": 0, "too_close_to_tell": 1}, "mean_difference": 0.075, "mean_absolute_difference_as_percent_of_the_mean_size": 3.6, "mean_absolute_difference_in_changes_between_members_as_percent_of_their_mean_size": 23.9}}}, {"quantity": "shift from the substrate's own line, of a surface atom that the species has changed, in eV", "methods_and_checks": ["Plane-wave PAW DFT in VASP 6.6.1, as the difference of total energies with and without a core hole, corrected on a surface for the hole's periodic images. Each functional takes the same structure, which r²SCAN+rVV10 in our DFT code relaxed, mostly from a learned potential's proposal. Each element's binding energies are tied to one measured line, so the functionals' agreement on their size shows little, and it's their changes between members that test them. The runs have a frozen core, and on our test molecules r²SCAN's 2p shifts of Al, Si, P and S were on average 6 to 7% larger than all-electron PySCF's, by up to 0.6 eV, and some metals' were off by as large a share or more. A small shift whose initial- and final-state parts nearly cancel can be off by a larger one. A member with unlike atoms of an element gives the sort that its note names. Unless the quantity names an element, that atom can be of another element from one member to the next, as the one that binds comes first. Outside metals each face has its own zero, its vacuum level, so a change of binding energy between faces includes that of their potentials, and spectra wouldn't show it as it stands. Members can differ in their site and coverage, and their own records have the known errors."], "members": [{"member": "bare Cu(111)", "note": "2p3/2 of surface Cu bonded to 9 Cu, and to P of the species; its sort is unchecked against measurements", "r²SCAN": 0.51, "RPBE": 0.49, "PBEsol": 0.47}, {"member": "bare Ru(0001)", "note": "3d5/2 of surface Ru bonded to 9 Ru, and to P of the species; its sort is unchecked against measurements", "r²SCAN": -0.17, "RPBE": -0.19, "PBEsol": -0.2}, {"member": "bare Rh(111)", "note": "3d5/2 of surface Rh bonded to 9 Rh, and to P of the species; its sort is unchecked against measurements", "r²SCAN": 0.29, "RPBE": 0.21, "PBEsol": 0.17}, {"member": "bare Ir(111)", "note": "4f7/2 of surface Ir bonded to 9 Ir, and to P of the species; its sort is unchecked against measurements", "r²SCAN": 0.05, "RPBE": 0.01, "PBEsol": -0.01}], "agreement": {"margin": 0.1, "all methods": {"on_each_member's_sign": {"agree": 3, "disagree": 0, "too_close_to_tell": 1}, "on_each_pair's_order": {"agree": 6, "disagree": 0}}, "RPBE against r²SCAN": {"on_each_member's_sign": {"agree": 3, "disagree": 0, "too_close_to_tell": 1}, "on_each_pair's_order": {"agree": 6, "disagree": 0}, "mean_difference": -0.04, "mean_absolute_difference_as_percent_of_the_mean_size": 15.7, "mean_absolute_difference_in_changes_between_members_as_percent_of_their_mean_size": 8.8}, "PBEsol against r²SCAN": {"on_each_member's_sign": {"agree": 3, "disagree": 0, "too_close_to_tell": 1}, "on_each_pair's_order": {"agree": 6, "disagree": 0}, "mean_difference": -0.0625, "mean_absolute_difference_as_percent_of_the_mean_size": 24.5, "mean_absolute_difference_in_changes_between_members_as_percent_of_their_mean_size": 12.7}}}]}